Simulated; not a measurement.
{"formula": "PbCo2SbO6", "space_group": "R3", "property": "effective masses", "method": {"name": "r²SCAN+U without spin–orbit coupling or phonons, as the bare bands' conductivity masses, averaged over each edge's carriers at 300 K", "program": "The DFT code and BoltzTraP2 26.3.1"}, "notes": ["A carrier's mass is the harmonic mean over directions.", "The distance to the next band is the least at one k-point, among the states within 0.1 eV of the edge.", "The masses are averaged over magnetic domains.", "Spin–orbit coupling on its heavy atoms can change the masses markedly.", "The moments are held in their order, which a real crystal may have lost at 300 K. Another order, even of nearly the same energy, can halve or double a heavy mass.", "The magnetic cell is 4 times as large as the crystal's primitive cell. That folds the bands, so the next band can be the same one, brought from another wavevector.", "These masses can depend strongly on the U, and with the same U two codes differed by a quarter in one of our tests. Real carriers in such a crystal may hop as small polarons, which are left out.", "The remaining notes are on the crystal's structure and ground state.", "In our tests on oxides, the gap in r²SCAN with a U missed measured ones by 0.5 eV on average, and was about as often too wide as too narrow.", "r²SCAN+U can choose the wrong magnetic order, or give one to a crystal that really has none."], "caution": "Some of these results are doubtful; see the notes after them.", "structure": {"cell": {"a": 5.177, "c": 17.758}, "sites": [["Pb", "3a", 0, 0, 0], ["Co", "3a", 0, 0, 0.1741], ["Co", "3a", 0, 0, 0.8242], ["Sb", "3a", 0, 0, 0.5064], ["O", "9b", 0.006, 0.6798, 0.2292], ["O", "9b", 0.0126, 0.3689, 0.7798]], "relaxed_in": "r²SCAN+U (U = 2.3 eV on Co)", "starting_structure": "a calculated one from the Alexandria database"}, "values": {"electron_mass_mₑ": 7.7, "electron_masses_by_direction_mₑ": {"in the ab plane": 7.2, "along c": 9.3}, "electron_density_of_states_mass_mₑ": 11, "effective_density_of_conduction_states_at_300_K_per_cm3": 9.1e+20, "distance_to_the_next_conduction_band_of_its_spin_eV": 0.0, "hole_mass_mₑ": 13, "hole_masses_by_direction_mₑ": {"in the ab plane": 12, "along c": 14}, "hole_density_of_states_mass_mₑ": 10, "effective_density_of_valence_states_at_300_K_per_cm3": 8.4e+20, "distance_to_the_next_valence_band_of_its_spin_eV": 0.0}, "ground_state": {"method": "r²SCAN+U", "program": "dft", "energy_above_hull_meV_per_atom": 64, "magnetic_order": "antiferromagnetic"}, "notes_on_the_results": {"on_the_method": {"known_error": "We have no test on magnets or on bands as narrow as its electrons' and holes', whose masses depend strongly on the functional and the U, and whose real carriers often hop as small polarons."}}, "run_times": {"this_property": ["r²SCAN+U single point with band energies, 9 runs (40 atoms, 128 k-points, spin-polarised): from 4.0 min (bands at 51 k-points) to 12 min (bands at 160 k-points) on 16 vCPUs (Intel Xeon), summing to 61 min.", "BoltzTraP2, band interpolation and Boltzmann transport (40 atoms, 34 bands, 580 irreducible k-points): 11 s on 4 vCPUs (Intel Xeon).", "Together these used 16 vCPU-hours."]}}